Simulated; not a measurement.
{"formula": "MnSiO3", "space_group": "P-1", "property": "barrier to an ion's migration", "of": {"ion": "Mn", "charge": 2, "mechanism": "vacancy", "path": "the easiest that leads in all three directions"}, "method": {"name": "r²SCAN+U (U = 1.7 eV on Mn) in a supercell, on paths from nudged elastic bands in the learned potential PET-OMat", "program": "The DFT code, with UPET 0.3.1 and ASE 3.30 for the paths", "known_error": ""}, "notes": ["The barrier is the least energy, above the lowest form of one isolated vacancy, at which the hops that were found join into one network in three directions. The energy to make the vacancy, its binding to other defects, and zero-point motion are left out.", "The potential's own figures and the size corrections come from structures that the learned potential PET-OMat relaxed and DFT didn't. The potential was trained on PBE, and has no notion of charge.", "Each energy has its own size correction, for the strain between the defect and its periodic copies, which the potential finds in a cell of 280 atoms. By a sum over point charges, the charge's interaction with its copies makes the barrier too high by about 2.1 eV divided by the static permittivity, which wasn't calculated.", "An element's sites are numbered in the order in which the structure lists them.", "The search follows a limited number of forms and hops, and can miss a lower path.", "Fixed settings of the search for hops, unless a run says otherwise: BFGS relaxes the defect's forms to 0.015 eV/Å or for 150 steps, whichever comes first. Each hop is first relaxed halfway along, in up to 5 of the roomiest ways past the atoms in between. Only hops that may bear on a barrier, and a few more, get a band, by one of those ways. Another way gets one only if its middle lies below that band's top, so a lower way can be missed. A band starts with 5 to 9 images between its ends, and has springs of 1 eV/Å² and the improved tangent. FIRE moves it to 0.3 eV/Å or for 25 steps, and then, with its top image climbing and looser limits for the others, to 0.04 eV/Å or for 80 steps. A band that passes a resting place is split there. A top image that hasn't settled is then moved on its own, by BFGS. A hop is given up if its ends relax to other places, if over 0.12 eV/Å is left on its top image, or if an atom jumps over 2.2 Å between images. In a larger cell BFGS relaxes each form and saddle to 0.01 eV/Å or for 110 steps, with a saddle kept from moving along its unstable mode, or along its band if none is found. It counts as lost there if its fastest atom's distance to one of its 4 nearest neighbours changes by over 0.3 Å. Any band still running 120 minutes into the search is stopped, and so is any relaxation at 180 minutes.", "Fixed settings of the denser bands in PET-OMat: up to 12 hops that still have no saddle, and may decide the easiest path or the barrier that was asked for, get such bands from two starts, and keep the lower. Those have 7 to 35 images between their ends, whatever number the run has set, and springs of 5 eV/Å². FIRE moves them whole for up to 250 steps, and only then do their top images climb, by BFGS. They are given up 220 minutes into the search, and in this potential the search's other two limits on time are 180 minutes longer than usual.", "Fixed settings of DFT's correction of a hop: it takes up to 10 quasi-Newton steps, which start from the potential's force constants and move no atom over 0.2 Å. They end once the next is predicted to change the energy by under 0.02 eV, or 0.06 after the last that is allowed, and that change is added. A saddle whose first forces reach 0.15 eV/Å (rms) is also tested by a step off it, if any step is left.", "The remaining notes are on the crystal's structure and ground state.", "In our tests on oxides of divalent Mn or Ni, the gap in r²SCAN with a U was mostly too narrow, by up to 1.8 eV.", "r²SCAN+U can choose the wrong magnetic order, or give one to a crystal that really has none."], "caution": "Some of these results are doubtful; see the notes after them.", "values": {"barrier_in_all_three_directions_eV": 2.08, "hops_calculated_in_DFT": [{"between": "Mn7 and Mn4", "length_Å": 3.24, "saddle_above_the_lowest_form_eV": 1.42}, {"between": "Mn5 and Mn5", "length_Å": 5.26, "saddle_above_the_lowest_form_eV": 2.08}], "neighbours_of_the_moving_ion": {"at_the_limiting_saddle": "4 O at 2.08 to 2.12 Å, 2 more O at 2.55 Å and 4 Si at 2.62 to 3.06 Å", "nearest_other_atom_there": "O at 2.86 Å", "nearest_O_there_had_they_not_moved": "1.79 to 2.34 Å", "nearest_O_when_it_is_on_its_lattice_site": "4 at 1.99 to 2.22 Å"}, "size_correction_in_the_barrier_eV": -0.26, "by_the_learned_potential_alone": {"barrier_in_all_three_directions_eV": 1.89, "energies_along_the_limiting_hop_without_size_correction_eV": [0.24, 0.47, 1.47, 2.01, 1.93, 2.0, 2.15, 2.0, 1.93, 2.0, 1.44, 0.43, 0.23], "limiting_hop_bows_by_Å": 0.4}}, "structure": {"cell": {"a": 6.73, "b": 7.613, "c": 16.004, "alpha": 91.96, "beta": 96.12, "gamma": 94.8}, "sites": [["Mn", "2i", 0.0429, 0.0678, 0.1047], ["Mn", "2i", 0.0675, 0.5341, 0.606], ["Mn", "2i", 0.1595, 0.6146, 0.8059], ["Mn", "2i", 0.1725, 0.145, 0.3129], ["Mn", "2i", 0.1958, 0.6888, 0.0174], ["Mn", "2i", 0.2631, 0.2395, 0.5081], ["Mn", "2i", 0.3759, 0.8518, 0.2066], ["Si", "2i", 0.1205, 0.2065, 0.7517], ["Si", "2i", 0.2201, 0.8368, 0.4704], ["Si", "2i", 0.2412, 0.2878, 0.9342], ["Si", "2i", 0.3193, 0.9186, 0.663], ["Si", "2i", 0.3234, 0.4541, 0.1899], ["Si", "2i", 0.4227, 0.5413, 0.3807], ["Si", "2i", 0.4924, 0.8201, 0.9119], ["O", "2i", 0.0332, 0.6939, 0.4807], ["O", "2i", 0.0591, 0.1687, 0.9705], ["O", "2i", 0.0692, 0.3985, 0.7234], ["O", "2i", 0.0697, 0.922, 0.2253], ["O", "2i", 0.1379, 0.3059, 0.1933], ["O", "2i", 0.155, 0.7685, 0.6899], ["O", "2i", 0.1681, 0.0188, 0.4286], ["O", "2i", 0.1773, 0.4854, 0.9287], ["O", "2i", 0.2355, 0.1141, 0.6788], ["O", "2i", 0.2497, 0.3871, 0.3947], ["O", "2i", 0.2556, 0.8453, 0.9072], ["O", "2i", 0.2769, 0.6197, 0.1342], ["O", "2i", 0.2837, 0.2207, 0.8386], ["O", "2i", 0.3414, 0.8988, 0.5626], ["O", "2i", 0.3515, 0.0165, 0.1019], ["O", "2i", 0.3547, 0.48, 0.5773], ["O", "2i", 0.3794, 0.738, 0.4178], ["O", "2i", 0.4182, 0.5567, 0.2786], ["O", "2i", 0.448, 0.2651, 0.9958], ["O", "2i", 0.4612, 0.0717, 0.2862], ["O", "2i", 0.4946, 0.6535, 0.8422]], "relaxed_in": "r²SCAN+U (U = 1.7 eV on Mn)", "starting_structure": "a measured one from the Crystallography Open Database"}, "ground_state": {"method": "r²SCAN+U", "program": "dft", "energy_above_hull_meV_per_atom": 0, "magnetic_order": "ferrimagnetic", "kind_of_order_is_decided_in_this_method": false}, "notes_on_the_results": {"notes": ["The supercell has 140 atoms and repeats every 9.7 Å, with the crystal's lattice held. The vacancy is made by removing Mn²⁺, against a uniform background charge, so no polaron goes with it.", "As the potential relaxes it, without DFT, the vacancy is lowest at Mn1. It is 0.18 eV higher at Mn5, 0.25 eV higher at Mn6, 0.31 eV higher at Mn7 and 0.43 eV higher at Mn3.", "The path also needs 8 other kinds of hop, with lower saddles, which this calculation left to the potential.", "In the potential, and before any correction for the cell's size, the limiting hop has a resting place on the way, 0.22 eV below the saddle.", "The supercell's net moment is 5.0 μB with the vacancy at rest, and 5.0 at the saddle, where the moving Mn has 4.2. Each was started from one pattern of spins, and other states of the spins or orbitals, which weren't searched, could shift the barrier. Hops that differ only in the spins of their two sites count as one, so another of them may be lower.", "On the potential's vacancy and saddle, r²SCAN+U found forces of 0.11 eV/Å (rms). Relaxing them in r²SCAN+U moved atoms by up to 0.08 Å. That took 1 step for the vacancy and 1 step for the saddle.", "Of 53 candidate hops, the potential has a finished band for 20. The search dropped 3 of the 53 beforehand, for lying over about 5 eV halfway or for sliding to another resting place. With no correction for the cell's size, it has the limiting hop's top at 2.15 eV. The lowest hops that this calculation left to the potential are one from Mn5 to Mn5, of 3.72 Å, with its top at 0.40 eV; one from Mn5 to Mn7, of 3.30 Å, at 0.81 eV; one from Mn1 to Mn7, of 3.23 Å, at 0.98 eV. Those with no finished band include one from Mn7 to Mn3, of 4.83 Å, whose roughly relaxed middle lies at 2.87 eV.", "The easiest path, which crosses the crystal along b, takes 1.02 eV, by a calculation that rests partly on structures which only the potential relaxed.", "For such a defect a potential can be much farther from DFT than for a simple ion in a salt. To the potential this lattice is squeezed, with a mean pressure of 3.9 GPa, which can shift its own values. PET-OMat learned the oxides and fluorides of Mn with a Hubbard U. PET-OMat takes no spins as input, and learned mostly from parallel ones.", "In the supercell the potential has 1.12 eV for the saddle that limits its own easiest path, and on the same structures, with no atom moved, a second potential, MACE-MPA-0, has 1.18 eV.", "The remaining notes are on the crystal's structure and ground state.", "The magnetic order is undecided, since the lowest states are too close to rank with confidence."]}, "run_times": {"this_property": ["The learned potential PET-OMat, relaxations and nudged elastic bands for a vacancy's hops, then single points of the smaller cell in MACE-MPA-0 (139 atoms, at least 20 paths, minima and saddles relaxed again with 279 atoms): 34 min on 16 vCPUs (AMD EPYC).", "The learned potential PET-OMat, finite-difference Hessian to precondition DFT's steps, 3 runs (139 atoms): 2.1 to 3.0 min each on 4 vCPUs (AMD EPYC), summing to 8.1 min.", "r²SCAN+U single point, 6 runs (139 atoms, 1 k-point, spin-polarised, charged cell): 28 to 37 s each on 16 vCPUs (AMD EPYC), summing to 3.2 min.", "Together these used 11 vCPU-hours."]}}